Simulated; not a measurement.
{"formula": "SrHgCdF6", "space_group": "P-31c", "property": "Bader charges", "method": {"name": "r²SCAN, with Bader's analysis of the density", "program": "our DFT code", "known_error": "In our tests on over 100 crystals, our DFT code's and VASP's mean charges of an element differed by 0.01 e in the median, and by about 0.3 e at most, in perchlorates, where our DFT code's match a calculation with all the electrons."}, "notes": ["A Bader charge is not an oxidation state: in a salt it's usually smaller, and in an alloy it also counts how the atoms share the space.", "Our own script averages the atoms' charges, and gives any maximum of the density on a bond between two like atoms of a non-metal or metalloid to those atoms.", "The values leave out spin–orbit coupling.", "The remaining notes are on the crystal's structure and ground state.", "The gap of a halide in r²SCAN is typically 25 to 35% too narrow, by our tests.", "With spin–orbit coupling a gap in r²SCAN is usually too narrow, so it needn't be nearer the real one than the gap without."], "values": {"mean_charges_e": {"Sr": 1.75, "Hg": 1.33, "Cd": 1.5, "F": -0.76}, "mean_basin_volumes_Å3": {"Sr": 17.9, "Hg": 18.9, "Cd": 14.5, "F": 16.8}}, "structure": {"cell": {"a": 5.931, "c": 10.057}, "sites": [["Sr", "2b", 0, 0, 0], ["Hg", "2c", "1/3", "2/3", 0.25], ["Cd", "2d", "2/3", "1/3", 0.25], ["F", "12i", 0.0101, 0.346, 0.6349]], "relaxed_in": "r²SCAN", "starting_structure": "a calculated one from the Alexandria database"}, "ground_state": {"method": "r²SCAN", "program": "our DFT code", "energy_above_hull_meV_per_atom": 80, "magnetic_order": "none"}, "run_times": {"this_property": ["Our DFT code, r²SCAN single point with Bader charges (18 atoms, 196 k-points): 33 s on 4 vCPUs (Intel Xeon)."]}}